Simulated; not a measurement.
{"formula": "BaPbSiS4", "space_group": "P2_1/m", "property": "effective masses", "method": {"name": "r²SCAN+rVV10 without spin–orbit coupling or phonons, as the bare bands' conductivity masses, averaged over each edge's carriers at 300 K", "program": "The DFT code and BoltzTraP2 26.3.1", "known_error": "Without spin–orbit coupling, masses in compounds of Tl, Pb, Bi, Po or At can be far off, and in our tests on two lead chalcogenides were about four times the measured ones or more."}, "notes": ["A carrier's mass is the harmonic mean over directions.", "The distance to the next band is the least at one k-point, among the states within 0.1 eV of the edge.", "Spin–orbit coupling on its heavy atoms can change the masses markedly.", "Coordinates of k are in the reciprocal axes of the conventional cell.", "The remaining notes are on the crystal's structure and ground state.", "The gap in r²SCAN+rVV10 is typically 20 to 30% too narrow, by our tests.", "With spin–orbit coupling a gap in r²SCAN+rVV10 is usually too narrow, so it needn't be nearer the real one than the gap without."], "structure": {"cell": {"a": 6.553, "b": 6.673, "c": 8.6, "beta": 109.19}, "sites": [["Ba", "2e", 0.2086, 0.25, 0.4233], ["Pb", "2e", 0.274, 0.25, 0.9614], ["Si", "2e", 0.7069, 0.25, 0.7989], ["S", "2e", 0.889, 0.25, 0.054], ["S", "2e", 0.9105, 0.25, 0.6497], ["S", "4f", 0.4996, 0.4982, 0.258]], "relaxed_in": "r²SCAN+rVV10", "starting_structure": "a calculated one from the Alexandria database"}, "values": {"electron_mass_mₑ": 0.48, "electron_masses_by_direction_mₑ": {"along a": 0.29, "normal to the ab plane": 0.58, "along b": 0.92}, "electron_density_of_states_mass_mₑ": 0.61, "effective_density_of_conduction_states_at_300_K_per_cm3": 1.2e+19, "conduction_bottom_at": "zone-boundary point k = (0.5, 0, 0)", "distance_to_the_next_conduction_band_eV": 0.12, "hole_mass_mₑ": 2.2, "hole_masses_by_direction_mₑ": {"at 4° from [101]": 1.6, "along b": 1.8, "at 12° from [10−1]": 7.5}, "hole_density_of_states_mass_mₑ": 5.6, "effective_density_of_valence_states_at_300_K_per_cm3": 3.3e+20, "valence_top_at": "near k = (0.3, 0.28, 0.24)", "distance_to_the_next_valence_band_eV": 0.01}, "ground_state": {"method": "r²SCAN+rVV10", "program": "dft", "energy_above_hull_meV_per_atom": 0, "magnetic_order": "none"}, "run_times": {"this_property": ["r²SCAN+rVV10 single point with band energies, 6 runs (14 atoms, 24 k-points): from 10 s (bands at 258 k-points) to 26 s (bands at 50 k-points) on 16 vCPUs, summing to 88 s.", "r²SCAN+rVV10 single point with band energies (14 atoms, 24 k-points, bands at 1 k-point): 9 s on 4 vCPUs (Intel Xeon).", "BoltzTraP2, band interpolation and Boltzmann transport (14 atoms, 6 bands, 803 irreducible k-points): 27 s on 4 vCPUs (AMD EPYC).", "Together these used 26 vCPU-minutes."]}}